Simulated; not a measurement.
{"fragment": "CCHCHC", "formula": "C4H2", "face": "Ru(10-15)", "about": "Part of a network of reactions for the thermal atomic layer deposition of Ru on itself. The slab was cut from the crystal at rev-vdW-DF2's lattice (a = 2.711, c = 4.276 Å), and is 7.2 Å thick, with its lowest 50% of atoms held. It has narrow (0001) terraces, between steps of both close-packed sorts. In rev-vdW-DF2's tests of this slab with Cl, CO and an adatom, a finer k-mesh than the energies' moved an energy of adsorption by up to 0.01 eV (0.6%), a wider cell (where the site was the same) by 0.01 eV (0.6%), and more held layers by 0.13 eV (7.0%), where the percentages are of those energies' mean size.", "method": "Plane-wave PAW DFT. rev-vdW-DF2 made the structures and vibrations, from starts that learned potentials proposed, and r²SCAN+rVV10, optB88-vdW and RPBE are single points on those structures. optB88-vdW is close kin to rev-vdW-DF2, so their agreement shows little, and RPBE has no dispersion, so it binds large fragments too weakly. A star marks what is adsorbed. Each fragment is alone in its cell on a clean face, where a film that grows is crowded and rough. Energies are electronic, with no zero-point energy unless they say so. The slab is Ru80, with its lowest 40 atoms held, in a cell of 1.35 nm² by 22.5 Å, with a dipole correction. Its k-mesh is 2×2 shifted for structures and 3×3 for energies, which are extrapolated from a Gaussian smearing of 0.2 eV. Each energy had a search for lower electronic states. rev-vdW-DF2's also tested for a magnet, and the other methods have spin only where it found one. Free molecules and solids were relaxed in rev-vdW-DF2 too, in cells and meshes of their own, and each method has one cutoff for them and the slab. Atoms count as bonded within 1.22 times the sum of their covalent radii plus 0.1 Å, and hollows of different stacking aren't told apart. Wavenumbers are with the slab held still, so by the reduced mass the stretch of a bond to one of its atoms is too low, by up to about half where that atom is much the lighter.", "search": "The learned potential PET-MAD relaxed 112 starts, which were made by docking it at random sites. It then tried 64 changes to the lowest. Another learned potential relaxed 144 more starts. DFT relaxed 3 of the proposed structures.", "known_errors": ["Against 9 binding energies of H, O and small molecules on Ru, Rh and Ir, derived from measurements, the mean absolute error was 0.33 eV (29% of the mean size) in rev-vdW-DF2, 0.49 (43%) in r²SCAN+rVV10, 0.33 (29%) in optB88-vdW and 0.29 (25%) in RPBE. In rev-vdW-DF2, all of them were too strong. RPBE's error is mostly that of NH₃ and two alkanes, which it binds too weakly or not at all. In rev-vdW-DF2, 7 differences between them of over 0.2 eV (0.61 on average) were 25% off, and 100% had the right sign. So rev-vdW-DF2 missed our pass mark (0.2 eV and 25%, with differences under 50% off and 85% right in sign). Trends between faces are barely tested. No measured case had a halogen, a precursor or a large ligand, or was on Mo or a compound.", "A random 75 early fragments were searched again, about three times as hard and from another seed. In rev-vdW-DF2 that found a state over 0.1 eV lower (3% of a mean formation energy) in 6 of them, by at most 0.8 eV. The larger ones among them had had about 50 to 65 starts on PET-MAD, where later ones have 112."], "first_starts_that_became_something_else_on_PET-MAD": {"CCHCC* + H*": 2, "CHCCHC*": 1}, "formation_energy_eV": {"reaction": "4 CH4(g) → CCHCHC* + 7 H2(g)", "rev-vdW-DF2": 3.12, "r²SCAN+rVV10": 3.52, "optB88-vdW": 3.35, "RPBE": 4.66, "range": "1.54 eV, 42% of their mean size (0.40 eV without RPBE)", "signs": "agree"}, "in_rev-vdW-DF2": {"bonded": "C to 4 Ru; C to 1 Ru (×2); C to 3 Ru", "bonds_to_the_slab_Å": {"C1–Ru(s)": [2.14, 2.15, 2.17, 2.17], "C2–Ru(s)": [2.21], "C4–Ru(s)": [2.42], "C6–Ru(s)": [2.04, 2.04, 2.07]}, "own_bonds_Å": {"C1–C2": 1.45, "C2–H3": 1.09, "C2–C4": 1.44, "C4–H5": 1.1, "C4–C6": 1.45}, "bader_charge_e": -1.11, "bader_charges_e": {"C1": -0.55, "C2": -0.09, "H3": 0.06, "C4": -0.1, "H5": 0.06, "C6": -0.49}, "work_function_eV": {"clean": 4.87, "with_it": 4.64}, "d_band_centre_of_the_bonded_atoms_when_clean_eV": -1.46, "largest_move_of_a_slab_atom_Å": 0.12, "wavenumbers_cm-1": "215 249 284 366 400 434 477 487 711 776 841 1001 1079 1124 1272 1307 3019 3040", "poses_and_their_eV_above_it_on_the_structures_mesh": [["C to 4 Ru; C to 1 Ru (×2); C to 3 Ru", 0.0], ["C to 3 Ru (×2); C to 1 Ru (×2)", 0.05], ["C to 4 Ru (×2); C to 1 Ru (×2)", 0.25]], "structure_Å": "C1 0.00 0.00 0.14; C2 -0.03 0.83 1.32; H3 0.28 0.46 2.31; C4 -0.44 2.20 1.17; H5 -0.41 2.87 2.03; C6 -1.17 2.55 -0.03; Ru(s) -0.72 1.22 -1.51; Ru(s) -0.48 -1.40 -1.41; Ru(s) 1.53 1.53 -0.08; Ru(s) 1.78 -1.16 -0.15; Ru(s) -1.01 4.00 -1.46; Ru(s) -3.13 2.39 -0.64"}, "run_times": ["a search for a fragment's poses with the learned potential PET-MAD (86 atoms): 736 s on 16 vCPUs (Intel Xeon).", "relaxations with a learned potential, and not DFT (86 atoms): 22 s on one shared H100.", "rev-vdW-DF2 relaxation of a slab, 4 runs (80 to 86 atoms): 45 to 147 s each on 16 vCPUs (AMD EPYC, Intel Xeon).", "rev-vdW-DF2 single point on a slab, with a search for lower electronic states, 4 runs (80 to 86 atoms): 29 to 539 s each on 16 vCPUs (AMD EPYC).", "r²SCAN+rVV10 single point on a slab, with a search for lower electronic states, 2 runs (80 to 86 atoms): 155 to 156 s each on 16 vCPUs (AMD EPYC).", "optB88-vdW single point on a slab, with a search for lower electronic states, 2 runs (80 to 86 atoms): 54 to 179 s each on 16 vCPUs (AMD EPYC, Intel Xeon).", "RPBE single point on a slab, with a search for lower electronic states, 2 runs (80 to 86 atoms): 37 to 50 s each on 16 vCPUs (AMD EPYC).", "rev-vdW-DF2 force constants of an adsorbate by finite differences in the DFT code (86 atoms): 834 s on 16 vCPUs (AMD EPYC)."]}